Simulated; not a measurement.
{"formula": "IrO3", "space_group": "R-3c", "property": "optical response and colour of a metal", "method": {"name": "r²SCAN", "program": "dft", "known_error": "In our tests on 21 metals, its reflectance near 633 nm missed the measured one by 4 percentage points in the median, but by 19 to 28 in copper, TiN and AuAl₂, and in an earlier test by 38 in VN."}, "notes": ["The spectrum is that of independent particles, without local fields or spin–orbit coupling. The free electrons' damping isn't calculated, but taken as 0.1 eV. The transitions between bands are smeared by 0.1 eV, and their lifetimes, which would smooth peaks and dips, are left out.", "A reflectance is a flat surface's at normal incidence, and the colour is that of its mirror reflection in daylight. They and ε are means over polarisations. The film is free-standing and has that mean ε, and the sunlight is AM1.5G. The sphere is far smaller than the wavelength, and a value for a range is a mean over photon energy. The dip is the lowest clear local minimum from 390 to 750 nm, and its place is only rough.", "The lowest plasmon is taken as the first energy at which ε₁ rises through zero with an ε₂ under 2, or under 5 if that zero is sharp. The strongest peak of energy loss can lie far higher."], "values": {"unscreened_plasma_energy_of_free_electrons_eV": 3.71, "least_unscreened_plasma_energy_over_polarisations_eV": 3.42, "polarisation_of_plasmon_and_onset": "along c", "lowest_plasmon_eV": 3.45, "interband_onset_eV": null, "width_of_clear_window_above_plasmon_eV": 0.0, "reflectance_percent": {"450 nm": 51, "550 nm": 41, "633 nm": 39, "650 nm": 40}, "permittivity_at_633_nm": {"ε1": -0.51, "ε2": 8.2}, "dip_in_reflectance": {"wavelength_nm": 600, "reflectance_percent": 39}, "interband_ε2": {"0.5 eV": 76, "0.75 eV": 54, "1 eV": 31, "1.25 eV": 17, "1.5 eV": 8.6, "2 eV": 8.2, "3 eV": 5.8, "5 eV": 4.1}, "plasmonic_quality_−ε1/ε2_at_633_nm": 0.06, "colour_CIELAB": {"L*": 70, "a*": 0, "b*": -9, "C*": 9}, "sunlight_absorbed_by_an_opaque_piece_percent": 41, "daylight_through_a_10_nm_film_percent": 42, "width_of_hyperbolic_range_eV": 0.0, "absorption_of_a_small_sphere_in_water_um2_per_um3": {"400 to 700 nm": 29, "700 to 1350 nm": 9.1}, "mean_interband_ε2_from_800_to_2500_nm": 36}, "structure": {"cell": {"a": 4.809, "c": 12.752}, "sites": [["Ir", "6b", 0, 0, 0], ["O", "18e", 0.3435, 0, 0.25]], "relaxed_in": "r²SCAN", "starting_structure": "a calculated one from the Open Quantum Materials Database"}, "ground_state": {"method": "r²SCAN", "program": "dft", "energy_above_hull_meV_per_atom": 110, "magnetic_order": "none"}, "notes_on_the_results": {"notes": ["The free electrons' plasma energy is 3.71 eV (3.4 across c and 4.2 along c). The plasmon is given for light polarised along c, where the crystal conducts best. With the transitions between bands, the lowest plasmon lies at 3.45 eV, where that polarisation's ε₁ rises through zero and ε₂, with the free electrons' part, is 2.3. With such a loss a zero counts only if its width is under a fifth of its energy, and this one's width is 0.40 eV. By axis, the lowest plasmons are: none under 8 eV (a zero at 1.93 eV is too damped) across c and 3.45 eV along c.", "Up to 8 eV, the mean ε₂ of the transitions between bands has local peaks of 11 at 2.5 eV, 6.4 at 4.2 eV and 5.8 at 6.0 eV. For light polarised along c, the ε₂ of the transitions between bands is already over 1 at 0.3 eV, the lowest energy that is looked at, so no onset is given. It is over 1 at the plasmon, so no clear window, in which it would stay under 1, opens there.", "At 633 nm, by axis, ε is 0.33 + 6.6i across c and −2.2 + 11i along c. Depending on the polarisation, it reflects 34% across c and 49% along c, a contrast of 15 points.", "Between 0.5 and 5 eV, a small sphere of it in water absorbs with its most prominent peak at 3.26 eV, where its cross-section for each volume is 73 μm² per μm³ and ε is −2.1 + 2.8i for the polarisation that absorbs most. The sphere's plasmon needs ε₁ near −3.5 and a small ε₂.", "From 1.94 eV to 2.55 eV, ε₁ is negative for one polarisation and positive for another, and that is the widest of several such stretches. But to count as hyperbolic it has to be larger in size than ε₂ in both, and no such range is 0.05 eV wide. Within that stretch it comes nearest at 2.32 eV, where ε is 2.9 + 9.5i across c and −3.7 + 12i along c."]}, "run_times": {"this_property": ["r²SCAN single point with independent-particle optics (8 atoms, 9×9×9 k-mesh, 39 empty bands): 8.1 min on 4 vCPUs (AMD EPYC)."]}}